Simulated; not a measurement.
{"formula": "SrRh12B6", "space_group": "R-3m", "property": "electric field gradients and quadrupole couplings", "method": {"name": "r²SCAN", "program": "dft", "known_error": "In our tests on 74 crystals, 83 quadrupole couplings of various elements lay typically 10% from the measured ones, and within 25% four times in five, though small ones can be far off."}, "notes": ["The gradients are for atoms at rest. Vzz is the tensor's principal value of largest size. A coupling is the size of eQVzz/h, for the isotope's tabulated quadrupole moment Q (Stone, IAEA, INDC(NDS)-0833, 2021). A site's number counts its element's sites in the structure's order."], "caution": "Some of these results are doubtful; see the notes after them.", "values": {"sites": {"Sr": {"Vzz_1e21_V_per_m2": -1.84, "asymmetry": 0.0, "isotope": "87Sr", "quadrupole_coupling_size_MHz": 13.6, "highest_NQR_line_MHz": 2.27}, "Rh1": {"Vzz_1e21_V_per_m2": -7.75, "asymmetry": 0.97}, "Rh2": {"Vzz_1e21_V_per_m2": 4.14, "asymmetry": 0.01}, "B": {"Vzz_1e21_V_per_m2": 0.57, "asymmetry": 0.75, "Vzz_axis": "at 65° to its shortest bond (to Rh)", "isotope": "11B", "quadrupole_coupling_size_MHz": 0.562, "highest_NQR_line_MHz": 0.307}}}, "structure": {"cell": {"a": 10.17, "c": 8.052}, "sites": [["Sr", "3a", 0, 0, 0], ["Rh", "18g", 0.3661, 0, 0.5], ["Rh", "18h", 0.0891, 0.9109, 0.3651], ["B", "18h", 0.1451, 0.8549, 0.6225]], "relaxed_in": "r²SCAN", "starting_structure": "a calculated one from the Open Quantum Materials Database"}, "ground_state": {"method": "r²SCAN", "program": "dft", "energy_above_hull_meV_per_atom": 15, "magnetic_order": "none"}, "notes_on_the_results": {"notes": ["By Löwdin's projections, B's p orbital along the axis of Vzz holds 0.79 electrons, and the two across it 0.86 each on average. These counts move charge from anions to cations, so they compare only between sites with like neighbours, and to about 0.03 electron. In our tests an imbalance of under 0.2 electron followed the gradient poorly.", "At Sr, Rh1 and Rh2, a coarser mesh of k-points may change the gradient by up to a quarter, or by 0.04 × 10²¹ V/m² where it is small.", "Where the asymmetry is near 1, Vzz's sign and axis say little."]}, "run_times": {"this_property": ["r²SCAN single point with electric field gradients, 2 runs (19 atoms): 12 s (448 k-points) and 18 s (800 k-points) on 16 vCPUs (AMD EPYC).", "r²SCAN single point (19 atoms, 448 k-points): 16 s on 16 vCPUs (AMD EPYC).", "Together these used 12 vCPU-minutes."]}}